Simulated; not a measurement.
{"material": "amorphous Hf₅₄Si₂₇Zr₁₉ oxide", "nominal_atomic_percent": {"Hf": 18.0, "O": 66.67, "Si": 9.0, "Zr": 6.33}, "how_its_cells_were_made": "The learned potential PET-MAD-S 1.6 cooled 6 melts of about 100 atoms (starting temperature 4300 to 4400 K) at 94 to 290 K/ps, with its pressure corrected to DFT's, to 45% of their starting temperature, and then to 300 K in a few ps. VASP, in r²SCAN+rVV10 without spin, then relaxed each glass's atoms and volume at 0 K. Springs kept the hot anions from pairing. So fast a quench leaves more disorder than a real glass has, and the composition may really crystallise or unmix.", "cell": "Number 5 of 6. One cell's values scatter about the glass's.", "atoms_in_the_cell": {"Hf": 18, "O": 68, "Si": 9, "Zr": 7}, "structure": {"method": "A learned potential's quench, last relaxed in r²SCAN+rVV10 by our DFT code.", "cubic_cell_side_angstrom": 11.078, "positions_angstrom": {"Hf": [[4.5, 8.25, 9.95], [7.34, 1.87, 4.5], [5.96, 3.11, 8.01], [2.38, 6.43, 3.21], [4.5, 8.24, 4.88], [0.02, 8.21, 5.19], [10.32, 0.37, 5.27], [7.35, 4.98, 10.48], [5.37, 4.41, 2.93], [4.77, 0.58, 3.02], [10.65, 5.47, 2.36], [7.94, 1.19, 10.12], [10.7, 9.73, 8.53], [5.87, 6.52, 7.81], [5.09, 0.34, 6.38], [1.39, 7.38, 0.17], [4.35, 4.93, 10.92], [7.78, 6.74, 4.66]], "O": [[5.58, 6.28, 9.91], [4.08, 9.68, 3.19], [7.56, 7.26, 6.75], [4.69, 1.46, 8.16], [9.2, 8.26, 4.79], [1.43, 2.8, 0.91], [3.33, 6.71, 10.99], [3.23, 0.72, 10.28], [8.24, 2.84, 2.94], [8.46, 8.89, 1.75], [4.32, 7.2, 2.92], [8.76, 10.48, 9.38], [5.12, 6.69, 5.92], [4.86, 4.72, 7.41], [9.77, 10.51, 6.88], [0.62, 8.28, 9.54], [0.14, 4.42, 3.93], [9.14, 2.25, 5.49], [8.8, 6.44, 2.7], [8.69, 0.21, 4.08], [7.79, 3.04, 0.24], [2.33, 8.17, 1.93], [3.14, 4.01, 9.67], [4.51, 10.05, 8.97], [9.85, 2.09, 9.6], [2.18, 2.69, 3.4], [7.62, 2.24, 8.55], [1.2, 0.03, 0.79], [0.48, 7.0, 3.68], [6.79, 10.72, 7.07], [3.59, 1.37, 1.7], [7.32, 5.15, 8.28], [0.76, 1.83, 5.4], [6.44, 11.02, 2.11], [8.03, 6.71, 0.15], [6.02, 0.71, 10.31], [1.19, 5.96, 9.68], [10.22, 4.05, 7.53], [2.59, 9.17, 10.6], [0.84, 0.04, 9.48], [10.49, 7.22, 0.98], [9.41, 8.07, 8.33], [9.46, 1.33, 0.98], [10.0, 3.91, 1.29], [0.33, 10.04, 4.52], [2.86, 3.29, 5.91], [4.91, 8.8, 0.79], [2.63, 7.14, 5.23], [1.97, 5.16, 7.53], [0.89, 9.0, 7.08], [3.52, 0.98, 4.88], [1.42, 5.7, 1.58], [3.62, 7.34, 8.24], [0.7, 3.43, 9.41], [6.19, 2.33, 6.1], [6.64, 5.21, 4.14], [5.72, 3.75, 9.92], [3.68, 3.97, 1.57], [11.03, 6.65, 6.73], [6.03, 5.0, 1.15], [6.51, 8.35, 4.19], [6.13, 0.17, 4.6], [3.66, 4.99, 4.0], [4.28, 9.66, 6.13], [9.37, 4.86, 9.67], [6.29, 8.31, 8.79], [8.99, 5.34, 5.64], [5.63, 2.49, 3.36]], "Si": [[10.17, 3.59, 9.07], [2.34, 2.14, 4.92], [4.64, 0.46, 9.51], [1.81, 4.58, 9.07], [2.7, 2.69, 1.87], [8.88, 7.4, 1.31], [8.84, 2.79, 1.47], [2.06, 10.69, 10.56], [3.94, 8.54, 2.02]], "Zr": [[0.21, 1.59, 0.03], [1.59, 7.3, 7.96], [10.34, 3.78, 5.53], [7.75, 9.31, 7.94], [9.22, 6.14, 7.62], [7.54, 9.86, 3.22], [3.48, 5.18, 6.05]]}}, "density": {"method": "The volume that VASP's r²SCAN+rVV10 gave after the learned potential's quench.", "known_error": "It was 4% from the measured density (root mean square) in 45 oxide glasses and dense films.", "g_per_cm3": 6.34}, "thermal_conductivity": {"method": "Calculated by the harmonic theory of Allen and Feldman, in r²SCAN+rVV10 without spin, by our plane-wave PAW DFT code. That relaxed the cell's atoms again at its volume, to 0.003 eV/Å, and found its force constants by perturbation theory, at 500 eV and Γ. They were interpolated to 4×4×4 wavevectors, with the long-ranged forces of the Born charges. A mode's diffusivity sums its couplings to the others by the heat flux, and we gave that sum's delta function a Gaussian's standard deviation of 1.2 meV, which is four spacings of the lower half of the modes. The modes have Bose–Einstein statistics, and the structure is frozen at every temperature. Anharmonicity, the long free paths of sound waves, any electrons' heat and a film's interfaces are left out.", "known_error": "It usually reads low, and it failed its check on films. For about 55 bulk oxide glasses at room temperature, it gave a median 0.8 of the measured value, and 0.65 to 1.1 for eight in ten. About a quarter of those were measured as diffusivities, which we multiplied by our own heat capacities. For 19 oxide and nitride films the median was 0.8 too, but that range was 0.5 to 1.6, and it predicted the changes between one laboratory's films no better than assuming none. In–Zn and In–Ga–Zn oxides read 0.45 to 0.75, and no oxide of Hf or Zr could be checked. Other temperatures are nearly unchecked, and the cold values can be much lower still, as Si₃N₄'s was at 100 K.", "at_300_k_w_per_m_k": 0.662, "along_x_y_and_z_at_300_k_w_per_m_k": [0.731, 0.617, 0.638], "by_temperature_w_per_m_k": {"100 K": 0.342, "150 K": 0.46, "200 K": 0.548, "250 K": 0.613, "300 K": 0.662, "400 K": 0.725, "500 K": 0.762, "600 K": 0.786}}, "dielectric_response": {"method": "Perturbation theory in r²SCAN+rVV10 by our DFT code, on a shifted 2×2×2 mesh, with the ions' part from the harmonic modes at Γ. One soft mode can dominate that part in a cell.", "known_error": "These weren't themselves checked against measurements. In 356 oxide cells both constants were a median 2% above those of a method in VASP, whose static constant erred by about 25% against measured oxides. That one was 1.6 to 1.8 times too high for five of nine films with much La or Zr, and only 0.4 to 0.6 of the four highest measured constants, those of Nb₂O₅, SrTa₂O₆, LaLuO₃ and a bismuth borate.", "electronic_dielectric_constant": 3.63, "static_dielectric_constant": 13.7, "mean_born_charges_e": {"Hf": 4.83, "O": -2.23, "Si": 3.52, "Zr": 4.74}}, "notes_on_the_results": {"remarks": ["1 of the 6 melts showed Bragg peaks at first, and ended amorphous only when cooled again, faster."]}, "run_times": ["r²SCAN+rVV10 relaxation, perturbation theory with a field and Allen–Feldman sums in our DFT code (102 atoms): 699 s on 16 vCPUs (AMD EPYC)."]}